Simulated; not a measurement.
{"property": "adsorption energy", "adsorbate": "BCl3", "adsorbate_name": "boron trichloride", "adsorbate_formula": "BCl3", "surface": "bare rutile GeO₂(110)", "series": ["Adsorption of BCl3 on the bare (110) faces of rutile oxides, changing the metal"], "definition": "The energy of the slab with one adsorbate, less those of the relaxed clean slab and the free adsorbate, so that a negative one means binding. It has no zero-point, thermal or spin–orbit term.", "method": "Plane-wave PAW DFT, with a dipole correction and Gaussian smearing of 0.01 eV, extrapolated to none. r²SCAN+rVV10 relaxed the slabs at a cutoff of 570 eV with the Γ point. rev-vdW-DF2, RPBE-D3, HSE06-D3 and ωB97M-V are self-consistent single points on those structures, at 510 eV (570 for ωB97M-V). D3 is the dftd3 library's, with zero damping for RPBE and Becke–Johnson damping for HSE06. The free adsorbate is in a box, at Γ. The DFT code's cutoffs are the middle of a smooth edge, and its single points have its search for lower electronic states. The slab's runs have no spin, and that with the adsorbate was tested for a magnetic state.", "slab": "The slab was cut from the bulk crystal, with 4 trilayers, of which the lowest 2 are held. Its back is bare and relaxed. Its cell has 96 O and 48 Ge, and one adsorbate on one side, which is 0.93 per nm².", "search": "The learned potential PET-MAD with D3 and another learned potential proposed poses from 208 starts and 48 further moves. DFT took a few steps in 12 trials, and went on to relax 5. The search was for the whole molecule, and didn't look for its reactions, whose products may lie much lower. Starts were put in contact, so a barrier may lie between the gas and a structure here.", "known_errors": "Against 25 measured energies of small molecules on bare MgO, TiO₂ and ZnO, r²SCAN+rVV10 passed our check. It missed them by 0.12 eV on average (20% of their mean), always binding too strongly, and changes between like cases by 0.08 eV (23%). The other methods' errors in the energies were 9% in rev-vdW-DF2, 17% in RPBE-D3, 24% in HSE06-D3 and 19% in ωB97M-V. None of those adsorbates had B or Cl, so this case counts as unchecked. In 76 adsorptions of molecules on silicon and, less often, its oxide and nitride, mostly weak ones, the mean differences from our values corrected to CCSD(T) were 8% (0.05 eV) for r²SCAN+rVV10, 10% for rev-vdW-DF2, 12% for ωB97M-V, 15% for RPBE-D3 and 17% for HSE06-D3. In 70 random cases, two searches that were at least as thorough as this one differed by over 0.05 eV in five (by up to 1.2 eV, or about 50%), and in a sixth only one of them found a minimum with the molecule whole. So a lower structure is missed in a few per cent or more. In 25 cases, 1.3 to 2 times the area moved the energy by 0.02 eV on average (1%), and 0.19 at most. In 27 cases on nine crystalline faces, a slab half as thick again moved it by 0.01 eV on average (1%) and 0.08 at most, but on rutile TiO₂(110) the thickness moved it by up to 0.3 eV (12%).", "notes": ["Binding on this face changes with the number of layers. On the bare slab, split water is bound about 0.1 eV (7%) more weakly than with five or six."], "adsorption_energy_eV": {"r²SCAN+rVV10": -0.74, "rev-vdW-DF2": -0.58, "RPBE-D3": -0.47, "HSE06-D3": -0.75, "ωB97M-V": -0.82}, "agreement": "The 5 functionals agree on the sign. They span 0.35 eV, or 47% of r²SCAN+rVV10's value.", "lower_product_from_another_start": {"about": "So in r²SCAN+rVV10 the whole adsorbate is at best metastable. The barrier to this wasn't calculated and may be high, and other products may lie lower.", "binding": "It is split into BCl2 (bonded to the surface's O) and Cl (bonded to the surface's Ge). Within the adsorbate 1 B–Cl bond opened.", "energy_from_the_same_zero_eV": {"r²SCAN+rVV10": -2.04, "rev-vdW-DF2": -1.75, "RPBE-D3": -1.6, "HSE06-D3": -2.09, "ωB97M-V": -2.17}}, "log10_of_the_desorption_rate_per_s": {"about": "Only an estimate, which takes the binding energy for the barrier. Its prefactor of 1e16 per second is assumed, and could be off by two or three powers of ten. Each 0.1 eV of error in the energy is about another, and r²SCAN+rVV10 mostly binds too strongly, so the true rate is probably higher, and may lie outside the range. A reaction may come first.", "150 °C": {"r²SCAN+rVV10": 7, "range_over_the_functionals": [6, 10]}, "300 °C": {"r²SCAN+rVV10": 9, "range_over_the_functionals": [9, 12]}}, "in_r²SCAN+rVV10": {"geometry": {"about": "A bond here is a distance within 0.4 Å of the sum of two covalent radii, or 0.3 Å with H.", "binding": "No atom of it is within bonding distance of the surface, and it has no ordinary hydrogen bond.", "pair_that_comes_nearest_to_a_bond_ang": {"adsorbate Cl to surface Ge": 2.93}, "height_of_its_lowest_Cl_over_the_outermost_O_ang": 1.5, "its_most_changed_bonds_free_and_adsorbed_ang": {"B–Cl": [[1.739, 1.714], [1.739, 1.757], [1.739, 1.757]]}, "largest_move_in_the_slab_but_for_H_ang": {"O": 0.04}, "shortest_distance_to_its_periodic_images_ang": 8.36}, "parts_of_the_energy_eV": {"straining_the_slab": 0.05, "straining_the_adsorbate": 0.02, "joining_the_two_in_those_shapes": -0.81}, "rVV10's_term_within_the_whole_eV": -0.39, "bader_charges_e": {"net_on_the_adsorbate's_atoms": 0.09}, "dipole_of_the_free_adsorbate_debye": 0.0, "shift_of_the_vacuum_level_on_adsorption_eV": -0.67, "vibrations": {"about": "Harmonic and unscaled. The slab is fixed. Modes against the surface are rough, and those under 100 cm⁻¹ aren't listed.", "free_per_cm": [956, 953, 471, 455, 254, 254], "adsorbed_per_cm": [988, 888, 467, 435, 257, 254, 100], "change_of_zero_point_energy_on_adsorption_eV": 0.02}, "structure": {"about": "In Å, from the slab's nearest atom, with z along the outward normal.", "cell_ang": [[10.619, 0.0, 0.0], [3.333, 10.083, 0.0], [0.0, 0.0, 33.0]], "adsorbate": ["B -0.72 -1.46 3.48", "Cl 0.03 -2.50 4.61", "Cl -2.36 -1.76 2.93", "Cl 0.09 0.01 2.93"], "nearest_atoms_of_the_slab": ["Ge 0.00 0.00 0.00", "Ge -2.33 -1.68 0.00", "O 1.85 -0.09 0.24", "O -2.82 -3.47 0.24", "O 0.49 1.78 0.26", "O -4.18 -1.59 0.26", "O -0.48 -1.78 0.23", "O -1.85 0.10 0.23", "O -0.51 -4.19 1.43", "O 1.81 -2.52 1.43", "O -1.82 2.52 1.43", "O -4.15 0.83 1.43"]}}, "orbital_levels_from_the_vacuum_eV": {"about": "A thin slab's edges differ from a thick crystal's, and may be those of either face. An empty level within 1.2 eV of the vacuum is left out.", "r²SCAN+rVV10": {"clean_slab_over_the_whole_zone": {"highest_filled": -8.26, "lowest_empty": -5.97}, "free_adsorbate": {"highest_filled": -8.0, "lowest_empty": -2.4}, "with_the_adsorbate_on_the_mesh": {"highest_filled": -7.61, "lowest_empty": -5.28, "shares_of_those_on_the_adsorbate": [0.0, 0.01]}}, "HSE06": {"clean_slab_over_the_whole_zone": {"highest_filled": -9.12, "lowest_empty": -5.63}, "free_adsorbate": {"highest_filled": -8.71, "lowest_empty": -2.19}, "with_the_adsorbate_on_the_mesh": {"highest_filled": -8.51, "lowest_empty": -4.96, "shares_of_those_on_the_adsorbate": [0.0, 0.01]}}}, "runs_below": "They are those on the slab with its adsorbate, and any that ran out of memory. The references' had like inputs, and are left out with their warnings. The first steps were stopped after six on purpose, which the DFT code can call a failure.", "run_times": ["relaxations with a learned potential, and not DFT (148 atoms): 21 s on one shared H100.", "search for poses with the learned potential PET-MAD-S 1.6.0 and D3 (148 atoms): 1,072 s on 16 vCPUs (Intel Xeon).", "r²SCAN+rVV10 first steps from several poses in the DFT code, 4 runs (148 atoms): 179 to 513 s each on 8 vCPUs (AMD EPYC, Intel Xeon).", "r²SCAN+rVV10 relaxation, 5 runs (148 atoms): 159 to 245 s each on 8 vCPUs (AMD EPYC, Intel Xeon).", "r²SCAN+rVV10 forces at displaced structures, for vibrations, in the DFT code (148 atoms): 816 s on 8 vCPUs (AMD EPYC).", "r²SCAN+rVV10 single point, 2 runs (148 atoms): 197 to 217 s each on 8 vCPUs (AMD EPYC, Intel Xeon).", "rev-vdW-DF2 and RPBE single points, 2 runs (148 atoms): 44 to 79 s each on 8 vCPUs (AMD EPYC, Intel Xeon).", "HSE06 single point, 2 runs (148 atoms): 435 to 618 s each on 8 vCPUs (AMD EPYC, Intel Xeon).", "ωB97M-V single point, 2 runs (148 atoms): 3,253 to 4,015 s each on 8 vCPUs (Intel Xeon)."]}